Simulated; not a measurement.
{"formula": "Nd2ONBr", "space_group": "P3m1", "property": "Bader charges", "method": {"name": "r²SCAN, with Bader's analysis of the density", "program": "our DFT code", "known_error": "In our tests on ten compounds of lanthanides with 4f in the core, our DFT code's charge on the lanthanide was 0.03 to 0.08 e higher than VASP's, and no other element's differed by more."}, "notes": ["Sites are numbered by element in the order of the structure's list, and are given only where an element's atoms differ by 0.05 e or more.", "A Bader charge is not an oxidation state: in a salt it's usually smaller, and in an alloy it also counts how the atoms share the space.", "Our own script averages the atoms' charges, and gives any maximum of the density on a bond between two like atoms of a non-metal or metalloid to those atoms.", "The remaining notes are on the crystal's structure and ground state.", "Nd is calculated as trivalent, with its 4f electrons held in the core, so their moment and levels are left out. Its PAW file is pslibrary's, regenerated with an added f projector that was set by agreement with VASP.", "The gap in r²SCAN is usually too narrow, but the 4f levels that are left out, above all Pr's and Tb's, can really lie inside a wide gap, and make the real one narrower still."], "values": {"mean_charges_e": {"Nd": 1.98, "O": -1.4, "N": -1.77, "Br": -0.8}, "charges_of_unlike_sites_e": {"Nd1": 1.95, "Nd2": 2.02}, "mean_basin_volumes_Å3": {"Nd": 18.9, "O": 15.0, "N": 18.3, "Br": 33.8}}, "structure": {"cell": {"a": 4.02, "c": 7.487}, "sites": [["Nd", "1a", 0, 0, 0], ["Nd", "1b", "1/3", "2/3", 0.3718], ["O", "1a", 0, 0, 0.3275], ["N", "1b", "1/3", "2/3", 0.0671], ["Br", "1c", "2/3", "1/3", 0.6791]], "relaxed_in": "r²SCAN", "starting_structure": "a calculated one from the Alexandria database"}, "ground_state": {"method": "r²SCAN", "program": "our DFT code", "energy_above_hull_meV_per_atom": 0, "magnetic_order_without_4f_moments": "none"}, "run_times": {"this_property": ["Our DFT code, r²SCAN single point with Bader charges (5 atoms, 405 k-points): 17 s on 4 vCPUs (Intel Xeon)."]}}